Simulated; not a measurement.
{"material": "amorphous SiO₂/largely crystalline HfO₂ with an oxide layer of 75% Sm and 25% Ta", "family": "dipole layers between amorphous silica and largely crystalline hafnia", "design": {"dopant": "Sm", "codopant": "Ta", "share": 25}, "added_cations_1e14_per_cm2": {"Sm": 5.44, "Ta": 1.81}, "method": "Learned potentials made this structure. NEP89 quenched the two films, and PET-MAD relaxed them, and then, with every mass set to 25 u, melted the middle of the stack at 5000 K, held it at 3200 K for 4.5 ps, cooled it to 1400 K in 9 ps and then to 100 K, and relaxed it. r²SCAN in our DFT code at 500 eV (PAW, Γ point, dipole correction) then relaxed it for up to 12 steps, towards 0.12 eV/Å. Atoms tagged 0 stayed where the potentials put them, and those tagged 2 moved as one body. The undoped stacks' and crystalline oxides' values were calculated beforehand in our DFT code, with the same PAW files. A threshold shift is the vacuum step of a blank, which is the same stack with a layer of HfO₂, less this stack's. The learned potential is poor for open 4f shells, so it melted Y in place of Sm, and only the DFT relaxation tells the two apart. There Sm is trivalent, with its 4f electrons held in the core, so their levels are left out of the gap.", "check_against_measurements": "This method missed its check: for six elements, differences between mean shifts were 0.32 V off, where 0.25 was allowed and predicting no change gives 0.44. That supports a large change's direction, and not its size. The other quantities are unchecked. No measured shift was compared for Sm.", "limits": "There is no silicon channel, gate metal or fixed charge, and the layer was put at the interface by hand. The potentials have no explicit long-range electrostatics. PET-MAD's energies favour large dipoles more than r²SCAN's do, so it probably exaggerates differences between layers. The slab's free faces can set its gap. The melt's height is fixed by an assumed volume for each oxide, which the added thickness mostly repeats.", "note": "This is one small glass. Its step scatters from glass to glass by 0.6 to 1.2 V, depending on the layer, so only the mean of many is a prediction. A state's shares are as our DFT code divides it among the atoms, and another division would give other shares.", "caution": "Some of these results are doubtful; see the notes after them.", "zero_of_the_shifts": "The blank only adds HfO₂ to HfO₂, which should shift nothing, yet its vacuum step lies 0.26 ± 0.05 V from that of the stack with no layer, for an unknown cause. So the zero of these shifts is unsure by about that much, and those from the blank were mostly more negative than the measured ones.", "threshold_shift_of_all_cells_V": {"mean": -0.351, "standard_error": 0.07, "cells": 128, "mean_from_the_stack_with_no_layer": -0.087}, "r2SCAN": {"vacuum_step_hafnia_less_silica_eV": -1.854, "slab_gap_eV": 3.99, "highest_filled_state_shares": {"Si": 0.03, "O": 0.96, "Hf": 0.0, "Sm": 0.01, "Ta": 0.0}, "lowest_empty_state_shares": {"Si": 0.0, "O": 0.38, "Hf": 0.61, "Sm": 0.0, "Ta": 0.01}, "threshold_shift_V": 0.227, "largest_force_left_eV_per_angstrom": 0.063, "dopants": {"Sm": {"effective_coordination_number": 5.02, "oxygen_bond_angstrom": 2.312, "share_of_its_oxygens_on_Si": 0.5, "share_of_its_oxygens_on_Hf": 0.5}, "Ta": {"effective_coordination_number": 4.99, "oxygen_bond_angstrom": 1.931, "share_of_its_oxygens_on_Si": 0.45, "share_of_its_oxygens_on_Hf": 0.55}}, "Si_O_Si_bridges": 40, "oxygens_on_one_Si": 16, "O_O_bonds": 0}, "structure_from_the_learned_potentials": {"cell_angstrom": [10.5, 10.5, 30.0], "elements": "Si Si O O Si O O Si O Si Si Si O O O O Si Si O O O O Si O O O O O Si O Si O O O O O Si O Si O Si O O O O O O O O O Si O Si Si Si Si O Si O O O O O Si Si O O O O O O Si O O O O O O Hf O O O O O Hf O O Hf O Hf O O Hf O O O Hf Hf O Hf Hf O O Hf O O O O Hf Hf O Hf Hf Hf O O O O Hf O O O O O O O Hf O Hf Hf O O Hf O O O O Hf Hf Hf O Hf O O O O O Sm Ta Sm O O Sm Ta O Sm O O Sm O Sm O O O O O", "tags": "1001111011100101110100101010010110101001110001111110100011100001001110101122122121122222211111211212222112122221212111122211111121222121212111221111111111111111111111", "positions_angstrom": [[4.025, 5.117, 14.15], [10.06, 7.42, 6.532], [2.42, 7.739, 7.67], [3.611, 8.188, 9.997], [5.315, 1.843, 17.527], [0.203, 3.292, 9.523], [6.363, 5.196, 10.628], [6.4, 3.985, 7.078], [6.339, 0.485, 11.16], [5.33, 0.121, 12.387], [9.599, 2.552, 10.5], [7.18, 6.887, 6.225], [9.618, 8.591, 7.583], [4.241, 1.178, 12.799], [2.889, 2.609, 8.594], [0.78, 9.289, 9.976], [1.429, 7.067, 18.086], [7.718, 4.783, 9.84], [6.654, 5.325, 6.135], [2.182, 8.17, 12.1], [2.307, 5.9, 5.874], [6.117, 7.909, 5.495], [4.916, 5.109, 11.32], [0.992, 3.598, 7.068], [4.047, 4.243, 10.272], [8.722, 7.001, 5.666], [0.819, 6.573, 10.436], [6.251, 1.048, 8.642], [8.091, 9.01, 7.948], [4.755, 4.492, 12.81], [3.432, 8.661, 8.52], [2.106, 0.86, 10.754], [7.373, 4.38, 16.691], [0.709, 1.144, 8.515], [8.361, 3.598, 10.736], [4.889, 4.062, 7.647], [9.879, 6.286, 11.24], [2.571, 5.163, 8.348], [4.986, 8.916, 6.12], [3.49, 6.642, 14.29], [1.579, 0.13, 9.462], [9.97, 7.871, 11.882], [0.806, 8.001, 5.627], [0.138, 6.085, 7.292], [6.625, 2.439, 6.497], [4.959, 3.249, 16.773], [8.691, 1.282, 9.968], [2.351, 6.216, 19.152], [10.341, 2.3, 11.906], [8.745, 6.029, 10.084], [3.755, 8.028, 11.564], [2.778, 10.134, 8.513], [0.866, 8.098, 11.036], [1.266, 2.675, 8.403], [3.678, 4.028, 8.714], [6.469, 0.862, 7.017], [4.394, 6.586, 11.652], [6.068, 3.964, 15.849], [5.327, 5.277, 15.24], [7.447, 4.266, 8.277], [7.717, 10.283, 6.961], [4.834, 8.659, 7.726], [3.55, 8.438, 5.433], [7.264, 0.5, 9.835], [1.484, 5.181, 7.123], [7.299, 7.582, 7.711], [0.066, 6.123, 18.461], [7.737, 9.485, 9.447], [6.411, 10.419, 13.645], [5.354, 0.035, 6.092], [4.689, 9.126, 12.237], [2.321, 7.546, 6.055], [0.836, 2.324, 14.376], [7.973, 6.049, 18.849], [3.704, 4.316, 24.516], [6.15, 7.81, 24.564], [10.188, 4.201, 15.999], [6.469, 6.058, 22.752], [7.586, 0.81, 23.031], [2.438, 3.49, 18.288], [3.749, 6.055, 22.555], [4.994, 6.269, 18.432], [2.558, 8.107, 20.971], [9.003, 9.558, 22.555], [7.587, 4.309, 23.038], [8.957, 7.81, 24.512], [3.703, 0.811, 24.507], [2.338, 7.807, 23.033], [6.145, 0.806, 24.556], [8.578, 8.503, 16.656], [2.516, 0.386, 20.627], [4.047, 8.994, 18.59], [8.415, 9.615, 20.367], [2.552, 4.352, 20.907], [8.951, 0.812, 24.508], [6.556, 8.014, 16.941], [6.491, 7.563, 18.993], [10.251, 6.058, 24.14], [7.71, 7.666, 20.92], [2.338, 4.309, 23.038], [5.003, 9.556, 24.135], [6.468, 2.56, 22.749], [1.223, 9.559, 22.753], [6.308, 2.566, 20.403], [10.184, 7.984, 20.669], [6.148, 4.305, 24.567], [5.132, 7.507, 20.642], [8.997, 2.563, 22.555], [5.0, 6.057, 24.143], [2.335, 0.81, 23.036], [3.748, 2.566, 22.557], [4.047, 5.86, 20.232], [7.59, 7.808, 23.037], [3.179, 2.361, 20.032], [1.219, 6.058, 22.746], [7.815, 1.097, 20.896], [1.256, 8.655, 18.461], [8.641, 8.76, 18.559], [9.592, 2.533, 20.482], [8.955, 4.316, 24.513], [3.751, 9.556, 22.551], [1.218, 2.559, 22.746], [4.892, 1.14, 20.65], [3.3, 9.056, 15.704], [10.257, 4.564, 20.912], [9.648, 3.622, 18.633], [10.452, 0.474, 15.128], [6.562, 2.106, 18.504], [10.25, 9.558, 24.142], [9.19, 6.258, 20.464], [0.9, 7.806, 24.563], [0.894, 0.81, 24.565], [5.0, 2.559, 24.142], [4.812, 3.878, 20.102], [0.898, 4.306, 24.563], [7.727, 3.963, 20.892], [3.707, 7.809, 24.506], [1.097, 9.354, 20.392], [10.249, 2.559, 24.14], [1.132, 4.46, 19.424], [2.017, 6.848, 16.625], [4.464, 9.522, 20.447], [6.474, 9.557, 22.744], [8.997, 6.06, 22.555], [1.049, 2.463, 20.104], [8.812, 1.568, 14.266], [10.101, 0.312, 20.202], [2.694, 10.17, 17.367], [9.029, 5.017, 17.275], [1.717, 3.225, 16.19], [10.435, 8.969, 15.74], [9.021, 6.602, 16.268], [2.089, 1.496, 12.706], [7.099, 0.999, 14.956], [1.222, 10.244, 13.796], [1.722, 8.158, 14.555], [9.895, 5.289, 12.475], [2.977, 4.028, 14.649], [9.695, 3.509, 13.642], [6.63, 2.901, 14.751], [4.44, 7.3, 16.427], [8.307, 10.408, 15.963], [1.112, 1.066, 16.643], [6.439, 9.54, 19.738], [5.757, 0.824, 16.342], [3.916, 1.381, 18.214]]}, "structure_after_r2SCAN": {"cell_angstrom": [10.5, 10.5, 30.0], "elements": "Si Si O O Si O O Si O Si Si Si O O O O Si Si O O O O Si O O O O O Si O Si O O O O O Si O Si O Si O O O O O O O O O Si O Si Si Si Si O Si O O O O O Si Si O O O O O O Si O O O O O O Hf O O O O O Hf O O Hf O Hf O O Hf O O O Hf Hf O Hf Hf O O Hf O O O O Hf Hf O Hf Hf Hf O O O O Hf O O O O O O O Hf O Hf Hf O O Hf O O O O Hf Hf Hf O Hf O O O O O Sm Ta Sm O O Sm Ta O Sm O O Sm O Sm O O O O O", "tags": "1001111011100101110100101010010110101001110001111110100011100001001110101122122121122222211111211212222112122221212111122211111121222121212111221111111111111111111111", "positions_angstrom": [[4.116, 4.844, 14.12], [10.06, 7.42, 6.532], [2.42, 7.739, 7.67], [3.627, 8.086, 9.958], [5.412, 1.672, 17.614], [0.203, 3.293, 9.524], [6.384, 5.248, 10.59], [6.4, 3.985, 7.078], [6.407, 0.479, 11.19], [5.415, 0.042, 12.404], [9.591, 2.549, 10.491], [7.18, 6.887, 6.225], [9.618, 8.591, 7.583], [4.376, 1.12, 12.883], [2.889, 2.609, 8.594], [0.812, 9.278, 9.998], [1.53, 6.89, 18.219], [7.736, 4.79, 9.826], [6.654, 5.325, 6.135], [2.218, 8.132, 12.082], [2.307, 5.9, 5.874], [6.117, 7.909, 5.495], [4.96, 5.093, 11.302], [0.992, 3.598, 7.068], [4.064, 4.244, 10.265], [8.722, 7.001, 5.666], [0.849, 6.54, 10.444], [6.251, 1.048, 8.642], [8.091, 9.01, 7.948], [4.918, 4.39, 12.76], [3.432, 8.661, 8.52], [2.113, 0.879, 10.764], [7.411, 4.327, 16.815], [0.709, 1.144, 8.515], [8.341, 3.59, 10.729], [4.889, 4.062, 7.647], [9.909, 6.254, 11.246], [2.571, 5.163, 8.348], [4.986, 8.916, 6.12], [3.475, 6.308, 14.34], [1.585, 0.139, 9.476], [10.006, 7.835, 11.891], [0.806, 8.001, 5.627], [0.138, 6.085, 7.292], [6.625, 2.439, 6.497], [5.064, 3.082, 16.851], [8.698, 1.288, 9.925], [2.469, 6.054, 19.275], [10.297, 2.29, 11.908], [8.785, 6.015, 10.074], [3.777, 7.98, 11.525], [2.778, 10.134, 8.513], [0.893, 8.07, 11.036], [1.266, 2.675, 8.403], [3.678, 4.028, 8.714], [6.469, 0.862, 7.017], [4.384, 6.532, 11.712], [6.185, 3.785, 15.935], [5.399, 5.022, 15.234], [7.447, 4.266, 8.277], [7.717, 10.283, 6.961], [4.834, 8.659, 7.726], [3.55, 8.438, 5.433], [7.277, 0.498, 9.828], [1.484, 5.181, 7.123], [7.299, 7.582, 7.711], [0.178, 5.943, 18.596], [7.737, 9.479, 9.446], [6.45, 10.199, 13.672], [5.354, 0.035, 6.092], [4.728, 9.089, 12.143], [2.321, 7.546, 6.055], [0.709, 2.256, 14.43], [8.091, 5.876, 19.009], [3.86, 4.129, 24.643], [6.305, 7.623, 24.691], [10.183, 4.1, 16.08], [6.625, 5.871, 22.879], [7.742, 0.623, 23.158], [2.542, 3.329, 18.404], [3.904, 5.868, 22.682], [5.126, 6.08, 18.589], [2.699, 7.911, 21.097], [9.159, 9.371, 22.682], [7.742, 4.122, 23.165], [9.113, 7.623, 24.639], [3.859, 0.624, 24.634], [2.493, 7.62, 23.16], [6.3, 0.618, 24.684], [8.678, 8.39, 16.782], [2.648, 0.223, 20.808], [4.141, 8.837, 18.733], [8.556, 9.443, 20.492], [2.685, 4.184, 21.031], [9.106, 0.625, 24.635], [6.688, 7.843, 17.09], [6.624, 7.383, 19.135], [10.407, 5.871, 24.268], [7.859, 7.498, 21.051], [2.494, 4.122, 23.165], [5.158, 9.369, 24.262], [6.624, 2.373, 22.876], [1.379, 9.372, 22.88], [6.44, 2.392, 20.502], [10.333, 7.811, 20.809], [6.304, 4.118, 24.694], [5.268, 7.34, 20.781], [9.152, 2.376, 22.682], [5.156, 5.87, 24.27], [2.49, 0.623, 23.163], [3.903, 2.379, 22.684], [4.161, 5.708, 20.366], [7.745, 7.621, 23.164], [3.309, 2.195, 20.16], [1.374, 5.87, 22.873], [7.95, 0.92, 21.013], [1.361, 8.476, 18.586], [8.794, 8.607, 18.679], [9.725, 2.358, 20.596], [9.111, 4.129, 24.64], [3.906, 9.369, 22.678], [1.373, 2.372, 22.873], [5.032, 0.971, 20.759], [3.425, 8.83, 15.712], [10.389, 4.38, 21.046], [9.763, 3.469, 18.741], [10.503, 0.364, 15.137], [6.664, 1.926, 18.591], [10.406, 9.37, 24.269], [9.335, 6.083, 20.604], [1.055, 7.619, 24.69], [1.049, 0.623, 24.692], [5.155, 2.371, 24.269], [4.938, 3.698, 20.237], [1.054, 4.119, 24.69], [7.867, 3.776, 21.022], [3.862, 7.622, 24.633], [1.245, 9.177, 20.527], [10.404, 2.372, 24.267], [1.261, 4.291, 19.553], [2.09, 6.653, 16.749], [4.608, 9.355, 20.571], [6.629, 9.37, 22.871], [9.152, 5.873, 22.682], [1.179, 2.295, 20.237], [8.818, 1.237, 14.158], [10.244, 0.128, 20.319], [2.78, 10.014, 17.39], [9.101, 4.883, 17.418], [1.766, 3.146, 16.231], [10.51, 8.875, 15.819], [9.134, 6.493, 16.445], [2.187, 1.579, 12.78], [7.155, 0.78, 14.987], [1.327, 10.186, 13.865], [1.753, 7.974, 14.562], [9.891, 5.251, 12.478], [3.123, 3.638, 14.486], [9.472, 3.42, 13.678], [6.856, 2.748, 14.87], [4.555, 7.043, 16.507], [8.335, 10.288, 16.083], [1.174, 0.974, 16.651], [6.576, 9.359, 19.862], [5.782, 0.67, 16.39], [4.03, 1.235, 18.342]]}, "notes_on_the_results": {"known_limit": "Where our DFT code holds a lanthanide's 4f shell in the core, it uses pslibrary's PAW files with an added f projector. That projector was set by agreement with VASP, so a repeat in VASP isn't wholly independent. "}, "run_times": ["melt and quench of 2 cells with the learned potential PET-MAD, 64 runs (166 atoms): 3,091 to 5,809 s each on 4 vCPUs (AMD EPYC, Intel Xeon).", "r²SCAN relaxation in our DFT code, 128 runs (166 atoms): 147 to 1,119 s each on 16 vCPUs (AMD EPYC, Intel Xeon).", "HSE06 single point in our DFT code, 4 runs (166 atoms): 480 to 665 s each on 16 vCPUs (AMD EPYC)."]}